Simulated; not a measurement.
{"formula": "GdWO4I", "space_group": "C2/m", "property": "relaxed structure and formation energy", "method": {"name": "r²SCAN", "program": "our DFT code", "known_error": "On oxides and halides in our tests, it missed measured formation enthalpies by 0.07 eV per atom and volumes by 1% on average. Its competing phases and elements may have used any of our builds. Put on one zero, their energies agreed within 0.13 meV per atom in nine of ten, but about one magnetic run in fifty ended in another state."}, "notes": ["A learned potential took the relaxation's first steps, and DFT finished it. No distortion of lower symmetry was looked for, except any that an order of spins or orbitals brings, so the crystal may be unstable against one.", "The values with spin–orbit coupling rest on a further run, with no atom moved and the spins started along c. All the others leave it out. In our tests on six compounds, our DFT code and VASP differed by 0.01 eV per atom on average in the coupling's effect on the formation energy.", "The hull is built from a list of measured and predicted phases of these elements, in the same method. Most of those were relaxed by a learned potential and then loosely by DFT, which in a few left the potential's cell as it was.", "In our tests the cohesive energies of 22 transition metals missed by 0.4 eV per atom on average, and a compound carries its elements' errors in proportion.", "A label such as O1 counts that element's sites, in the structure's order.", "Our list of phases has no other structure of this formula, so none was compared.", "The gap in r²SCAN is typically 20 to 30% too narrow, by our tests.", "r²SCAN can choose the wrong magnetic order, or give one to a crystal that really has none."], "caution": "Some of these results are doubtful; see the notes after them.", "values": {"formation_energy_eV_per_atom": -2.58, "energy_above_hull_meV_per_atom": 25, "cohesive_energy_eV_per_atom": 6.1, "band_gap_eV": 1.37, "gap_is_direct": false, "least_direct_gap_eV": 1.44, "density_g_per_cm3": 6.52, "volume_Å3_per_atom": 19.36, "magnetic_order": "ferromagnetic", "kind_of_order_is_decided_in_this_method": false, "net_moment_μB_per_formula_unit": 7.0, "formation_energy_with_spin_orbit_eV_per_atom": -2.568, "band_gap_with_spin_orbit_eV": 1.31, "dimensions_of_bonding": 3, "is_polar": false, "nearest_neighbours_Å": {"W–O": 1.77, "Gd–O": 2.32, "Gd–I": 3.13}, "neighbours": {"Gd": "6 O (4 at 2.32 to 2.35 and 2 at 2.71 Å) and 2 I at 3.13 and 3.20 Å [distorted GdO₆I₂ triangular dodecahedron]", "W": "4 O (2 at 1.77 and 2 at 1.80 Å) [WO₄ tetrahedron, angles 100 to 113°]", "O1": "1 W at 1.77 Å and 1 Gd at 2.35 Å", "O2": "1 W at 1.77 Å and 1 Gd at 2.32 Å", "O3": "1 W at 1.80 Å and 2 Gd at 2.33 and 2.71 Å", "I": "2 Gd at 3.13 and 3.20 Å and 1 I at 3.51 Å"}, "shortest_distances_of_other_pairs_Å": {"Gd–W": 3.46}, "lowest_mixture_of_other_formulas": [{"formula": "Gd2W3O12", "space_group": "C2/c", "share_of_atoms": 0.809, "formation_energy_eV_per_atom": -2.836, "structure_is_from": "the Materials Project"}, {"formula": "GdI3", "space_group": "R-3", "share_of_atoms": 0.191, "formation_energy_eV_per_atom": -1.624, "structure_is_by_analogy": true}], "energy_above_that_mixture_meV_per_atom": 25}, "structure": {"cell": {"a": 10.924, "b": 7.254, "c": 7.127, "beta": 106.24}, "sites": [["Gd", "4i", 0.2452, 0, 0.1374], ["W", "4i", 0.3665, 0, 0.7386], ["O", "4i", 0.3058, 0, 0.481], ["O", "4i", 0.4648, 0, 0.1968], ["O", "8j", 0.1915, 0.31, 0.1492], ["I", "4i", 0.0196, 0, 0.7528]], "relaxed_in": "r²SCAN", "before_relaxation": {"source": "a calculated one from the Open Quantum Materials Database", "space_group": "C2/m", "cell": {"a": 10.831, "b": 7.207, "c": 7.069, "beta": 106.62}, "sites": [["Gd", "4i", 0.2435, 0, 0.1284], ["W", "4i", 0.3643, 0, 0.7339], ["O", "4i", 0.3011, 0, 0.4718], ["O", "4i", 0.4639, 0, 0.2003], ["O", "8j", 0.1949, 0.3089, 0.1494], ["I", "4i", 0.0144, 0, 0.7486]]}}, "notes_on_the_results": {"notes": ["The lowest orders that were compared lie within 1 meV per magnetic atom of each other, so in this method the crystal would order only below about 10 K, if at all, unless other pairs of spins couple more strongly.", "Through its 6 O and 2 I, Gd shares edges with 3 Gd and 1 W, and corners with 4 W. Through its 4 O, W shares an edge with 1 Gd, and corners with 4 Gd.", "The formation energy is relative to ferromagnetic hcp Gd, bcc W, O₂ molecules and solid I₂.", "The magnetic order is undecided, since the lowest states are too close to rank with confidence.", "The gap depends on the order: in r²SCAN and on the same k-points, another state, with opposed spins and no net moment, has a gap that is 0.07 eV wider.", "The band gap is indirect, from the zone-boundary point k = (1, 0, 0) to the zone-boundary point k = (0, 0, 0.5). Both edges of the gap belong to the majority spin. The least direct gap within one spin lies at Γ. Here k is in the reciprocal axes of the conventional cell."]}, "run_times": {"relaxation_and_ground_state": ["The learned potential PET-OMat, first guess at the structure, which DFT may not use (14 atoms): 9 s on 4 vCPUs (Intel Xeon).", "Our DFT code, r²SCAN single point, 13 runs (spin-polarised): from 9 s (14 atoms, 36 k-points, light settings) to 35 s (28 atoms, 12 k-points, light settings) on 4 vCPUs, summing to 4.5 min.", "Our DFT code, r²SCAN single point, 6 runs (spin-polarised): from 7 s to 15 s (both of those: 28 atoms, 18 k-points, light settings) on 16 vCPUs, summing to 66 s.", "Our DFT code, r²SCAN relaxation (14 atoms, 48 k-points, spin-polarised, 6 steps): 22 s on 16 vCPUs (Intel Xeon).", "Our DFT code, r²SCAN single point with band energies, 2 runs (14 atoms, 144 k-points, spin-polarised): 14 s (bands at 77 k-points) and 18 s (bands at 29 k-points) on 16 vCPUs.", "Our DFT code, r²SCAN single point with band energies (14 atoms, 24 k-points, bands at 16 k-points, spin-polarised): 13 s on 4 vCPUs (AMD EPYC).", "Our DFT code, r²SCAN+SOC single point with band energies (14 atoms, 24 k-points, bands at 16 k-points): 13 s on 16 vCPUs (AMD EPYC).", "Together these used 55 vCPU-minutes."]}}